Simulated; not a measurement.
{"formula": "NiPd3Zn2", "space_group": "Cmmm", "property": "relaxed structure and formation energy", "method": {"name": "r²SCAN", "program": "dft", "known_error": "On magnetic metals in our tests, it missed measured formation enthalpies by 0.08 eV per atom and volumes by 2% on average. Its competing phases and elements may have used any of our builds. Put on one zero, their energies agreed within 0.13 meV per atom in nine of ten, but about one magnetic run in fifty ended in another state."}, "notes": ["A learned potential took the relaxation's first steps, and DFT finished it. No distortion of lower symmetry was looked for, except any that an order of spins or orbitals brings, so the crystal may be unstable against one.", "The hull is built from a list of measured and predicted phases of these elements, in the same method. Most of those were relaxed by a learned potential and then loosely by DFT, which in a few left the potential's cell as it was.", "In our tests the cohesive energies of 22 transition metals missed by 0.4 eV per atom on average, and a compound carries its elements' errors in proportion.", "The states at the Fermi level are averaged over about 0.1 eV.", "A label such as Pd1 counts that element's sites, in the structure's order.", "The formation energy is relative to ferromagnetic fcc Ni, fcc Pd (ferromagnetic in r²SCAN, unlike the real metal; the moments lower that metal by about 10 meV per Pd atom) and hcp Zn.", "Our list of phases has no other structure of this formula, so none was compared.", "r²SCAN can give a metal moments that are too large, or that the real one lacks, and can choose the wrong order."], "caution": "Some of these results are doubtful; see the notes after them.", "values": {"formation_energy_eV_per_atom": -0.388, "energy_above_hull_meV_per_atom": 52, "cohesive_energy_eV_per_atom": 3.7, "band_gap_eV": 0.0, "states_at_fermi_level_per_eV_per_atom": 0.35, "unenhanced_sommerfeld_coefficient_mJ_per_K2_per_mol_of_atoms": 0.83, "density_g_per_cm3": 10.39, "volume_Å3_per_atom": 13.55, "magnetic_order": "antiferromagnetic", "kind_of_order_is_decided_in_this_method": false, "net_moment_μB_per_formula_unit": 0.0, "dimensions_of_bonding": 3, "is_polar": false, "nearest_neighbours_Å": {"Ni–Pd": 2.57, "Pd–Zn": 2.59}, "neighbours": {"Ni": "8 Pd (2 at 2.57, 4 at 2.59 and 2 at 2.63 Å), 4 Zn (2 at 2.96 and 2 at 3.05 Å) and 2 Ni at 2.98 Å", "Pd1": "6 Zn (2 at 2.60 and 4 at 2.61 Å), 2 Ni at 2.63 Å and 6 Pd (1 at 2.95, 1 at 2.98 and 4 at 3.02 Å)", "Pd2": "3 Ni (1 at 2.57 and 2 at 2.59 Å), 5 Zn (1 at 2.59, 1 at 2.60 and 3 at 2.61 Å) and 6 Pd at 2.94 to 3.03 Å", "Zn1": "8 Pd (4 at 2.59 and 4 at 2.60 Å), 2 Zn at 2.96 Å and 4 Ni at 3.05 Å", "Zn2": "8 Pd (4 at 2.60 and 4 at 2.61 Å) and 6 Zn (2 at 2.96 and 4 at 3.03 Å)", "Zn3": "8 Pd at 2.61 Å, 2 Ni at 2.96 Å and 4 Zn (2 at 3.02 and 2 at 3.03 Å)"}, "lowest_mixture_of_other_formulas": [{"formula": "Pd5Zn3", "space_group": "Pbam", "share_of_atoms": 0.667, "formation_energy_eV_per_atom": -0.512, "structure_is_by_analogy": true}, {"formula": "PdZn", "space_group": "P4/mmm", "share_of_atoms": 0.167, "formation_energy_eV_per_atom": -0.596, "structure_is_from": "the Materials Project"}, {"formula": "Ni", "share_of_atoms": 0.167}], "energy_above_that_mixture_meV_per_atom": 52}, "structure": {"cell": {"a": 4.276, "b": 12.834, "c": 5.925}, "sites": [["Ni", "4i", 0, 0.1694, 0], ["Pd", "4k", 0, 0, 0.2486], ["Pd", "8n", 0, 0.3337, 0.248], ["Zn", "2b", 0.5, 0, 0], ["Zn", "2c", 0.5, 0, 0.5], ["Zn", "4j", 0, 0.1672, 0.5]], "relaxed_in": "r²SCAN", "before_relaxation": {"source": "a calculated one from the Alexandria database", "space_group": "Cmmm", "cell": {"a": 4.318, "b": 12.955, "c": 6.032}, "sites": [["Ni", "4i", 0, 0.1702, 0], ["Pd", "4k", 0, 0, 0.2479], ["Pd", "8n", 0, 0.3336, 0.2483], ["Zn", "2b", 0.5, 0, 0], ["Zn", "2c", 0.5, 0, 0.5], ["Zn", "4j", 0, 0.1668, 0.5]]}}, "notes_on_the_results": {"notes": ["The magnetic order is undecided, since the lowest states are too close to rank with confidence."]}, "run_times": {"relaxation_and_ground_state": ["The learned potential PET-OMat, first guess at the structure, which DFT may not use (12 atoms): 10 s on 4 vCPUs (AMD EPYC).", "r²SCAN single point, 2 runs (12 atoms): 22 s (270 k-points, light settings) and 26 s (72 k-points, spin-polarised) on 4 vCPUs (Intel Xeon).", "r²SCAN single point, 18 runs (spin-polarised): from 7 s (12 atoms, 270 k-points, light settings) to 6.4 min (48 atoms, 96 k-points, light settings) on 16 vCPUs, summing to 20 min.", "r²SCAN relaxation (12 atoms, 216 k-points, spin-polarised, 5 steps): 33 s on 16 vCPUs (Intel Xeon).", "r²SCAN single point (24 atoms, 162 k-points, spin-polarised, light settings): 33 s on 16 vCPUs (AMD EPYC).", "r²SCAN single point with band energies (24 atoms, 270 k-points, bands at 152 k-points, spin-polarised): 5.6 min on 16 vCPUs (Intel Xeon).", "Together these used 7.2 vCPU-hours."]}}